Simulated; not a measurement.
{"formula": "Li4BeCl6", "space_group": "Cc", "property": "refractive index and optical absorption", "method": {"name": "r²SCAN by independent particles, moved to HSE06's gap, without excitons, local fields, phonons or spin–orbit coupling", "program": "dft", "known_error": "In our tests on 54 crystals with direct gaps over 1.2 eV, it missed the refractive index measured below the gap by 3% on average, while Abbe numbers were about a quarter too high, and absorption near the edge was often only half the measured."}, "notes": ["The onsets rest on HSE06's gap, which is too narrow in such halides, and leave out excitons, which lower a real edge and so take back part of that error. In our tests on five, that gap lay from 1.5 eV under the measured edge of absorption to 0.3 above it.", "The remaining notes are on the crystal's structure and ground state.", "The gap of a halide in r²SCAN is typically 25 to 35% too narrow, by our tests."], "values": {"refractive_index_at_long_wavelengths": 1.63, "electronic_permittivity": 2.64, "refractive_index_at_589_nm": 1.64, "birefringence_at_long_wavelengths": 0.003, "birefringence_at_589_nm": 0.003, "abbe_number": 53, "onset_of_direct_absorption_at_1_per_μm_eV": 7.43, "onset_above_band_gap_eV": 0.13, "onset_of_direct_absorption_at_10_per_μm_eV": 8.26, "direct_absorption_at_589_nm_per_μm": 0, "efficiency_of_an_ideal_solar_cell_0.5_μm_thick_by_direct_absorption_percent": 0.0}, "structure": {"cell": {"a": 11.835, "b": 6.79, "c": 11.845, "beta": 110.3}, "sites": [["Li", "4a", 0, 0.075, 0], ["Li", "4a", 0.1399, 0.2842, 0.3445], ["Li", "4a", 0.3275, 0.3906, 0.6922], ["Li", "4a", 0.3494, 0.1067, 0.0019], ["Be", "4a", 0.0769, 0.2306, 0.7564], ["Cl", "4a", 0.1312, 0.4735, 0.6907], ["Cl", "4a", 0.1388, 0.015, 0.2026], ["Cl", "4a", 0.1438, 0.2463, 0.9374], ["Cl", "4a", 0.3284, 0.245, 0.5082], ["Cl", "4a", 0.3957, 0.2717, 0.1945], ["Cl", "4a", 0.4546, 0.2743, 0.8858]], "relaxed_in": "r²SCAN", "starting_structure": "a calculated one from the Alexandria database"}, "ground_state": {"method": "r²SCAN", "program": "dft", "energy_above_hull_meV_per_atom": 12, "magnetic_order": "none"}, "notes_on_the_results": {"notes": ["Every transition is moved up by 0.65 eV, which makes the least direct gap 7.30 eV, as in HSE06. That is also its band gap.", "The transition across r²SCAN's least direct gap, at Γ, is allowed: its Kane energy 2|p|²/m is 1.17 eV, as a mean over polarisations.", "Some polarisation reaches 1 per μm at 7.34 eV, and at 7.47 eV all of them do, a spread of 0.14 eV. The first polarisation lies at 22° from a and the last at 44° from c, 88° apart.", "Up to 14 eV, the mean ε₂, smoothed by 0.1 eV, has peaks of 5.4 at 9.5 eV and 5.4 at 11.1 eV."]}, "run_times": {"this_property": ["HSE06 single point with band energies (22 atoms, 15 k-points, bands at 5 k-points): 12 s on 16 vCPUs (AMD EPYC).", "r²SCAN single point with independent-particle optics (22 atoms, 32 k-points, 155 bands, k·p interpolation between the k-points): 3.1 min on 4 vCPUs (Intel Xeon).", "r²SCAN single point with independent-particle optics (22 atoms, 32 k-points, 1 k-point for the optics, 62 empty bands): 50 s on 4 vCPUs (Intel Xeon).", "Together these used 19 vCPU-minutes."]}}